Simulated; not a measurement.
{"formula": "BaPtCd2", "space_group": "Cmcm", "property": "surface energy and work function", "of": {"face": "(1 0 0)", "termination": "BaPtCd2, with BaPtCd2 at 2.25 Å beneath it as cut"}, "method": {"name": "r²SCAN on a slab", "program": "dft", "known_error": "In our r²SCAN tests, work functions were 0.2 eV too low on average and up to 0.7 (37 faces of 16 crystals), and five elements' mean surface energies within 21% of measurement; compounds' are untested."}, "notes": ["The surface stress is rough: in our test on one face of a metal, it went from 0.8 to 1.9 N/m with the mesh and the thickness.", "The cut breaks 17.2 Ba–Cd (3.58 to 3.69 Å), 8.6 Pt–Cd (2.84 Å), 4.3 Ba–Pt (3.35 Å) and 4.3 Cd–Cd (3.16 Å) bonds per nm², for the two new faces together.", "The slab is bare and stoichiometric. A learned potential (PET-OMat) chose its cut and starting positions, from which r²SCAN relaxed it. A reconstruction may have been missed, and no other thickness was tried.", "The values leave out spin–orbit coupling."], "values": {"surface_energy_J_per_m2": 0.77, "work_function_eV": 2.97, "tensile_surface_stress_averaged_over_directions_N_per_m": 0.8, "outer_atoms_move_out_from_slab_middle_A": {"Ba": -0.04, "Pt": -0.25, "Cd": -0.06}}, "structure": {"cell": {"a": 4.492, "b": 11.242, "c": 8.28}, "sites": [["Ba", "4c", 0, 0.0582, 0.25], ["Pt", "4c", 0, 0.7793, 0.25], ["Cd", "8f", 0, 0.34, 0.0563]], "relaxed_in": "r²SCAN", "starting_structure": "a calculated one from the Materials Project", "slab": {"atoms": 40, "thickness_A": 11.2, "surface_cell": {"a": 8.28, "b": 11.24, "gamma": 90.0}}}, "ground_state": {"method": "r²SCAN", "program": "dft", "energy_above_hull_meV_per_atom": 0, "magnetic_order": "none"}, "run_times": {"this_property": ["The learned potential PET-OMat, first guess at the structure, which DFT may not use (8 atoms): 14 s on 4 vCPUs (AMD EPYC).", "The learned potential PET-OMat, screening and relaxations of candidate slabs, 3 runs (at most 112 atoms): from 30 s (1 face) to 3.0 min (13 faces) on 16 vCPUs (AMD EPYC), summing to 4.2 min.", "r²SCAN relaxation in a fixed cell, 3 runs (cell with vacuum): from 32 s (16 atoms, 81 k-points, 4 steps) to 45 s (40 atoms, 20 k-points, 5 steps) on 16 vCPUs (AMD EPYC), summing to 1.9 min.", "r²SCAN single point, 6 runs: from 17 s (8 atoms, 1,352 k-points) to 58 s (8 atoms, 1,015 k-points) on 16 vCPUs, summing to 3.4 min.", "Together these used 2.5 vCPU-hours.", "These runs were for 3 cuts of its faces together."]}}